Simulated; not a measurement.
{"formula": "Na2Ti2Sb2O", "space_group": "I4/mmm", "property": "electric field gradients and quadrupole couplings", "method": {"name": "r²SCAN", "program": "dft", "known_error": "In our tests on 74 crystals, none a known magnet or with a U, 83 quadrupole couplings lay typically 10% from the measured ones, but small ones can be far off, and in four salts with nearly degenerate d orbitals Fe's Mössbauer splittings were mostly 1.6 to 3 times too large."}, "notes": ["The gradients are for atoms at rest. Vzz is the tensor's principal value of largest size. A coupling is the size of eQVzz/h, for the isotope's tabulated quadrupole moment Q (Stone, IAEA, INDC(NDS)-0833, 2021).", "Spin–orbit coupling is left out, which can move the gradients at and beside Sb. In our tests it moved some heavy elements' by next to nothing, and Bi's in Bi₂Se₃ by over half.", "The remaining notes are on the crystal's structure and ground state.", "r²SCAN can give a metal moments that are too large, or that the real one lacks, and can choose the wrong order."], "caution": "Some of these results are doubtful; see the notes after them.", "structure": {"cell": {"a": 4.163, "c": 16.538}, "sites": [["Na", "4e", 0, 0, 0.1811], ["Ti", "4c", 0, 0.5, 0], ["Sb", "4e", 0, 0, 0.3786], ["O", "2a", 0, 0, 0]], "relaxed_in": "r²SCAN", "starting_structure": "a measured one from the Crystallography Open Database"}, "values": {"sites": {"Na": {"Vzz_1e21_V_per_m2": 0.09, "asymmetry": 0.29, "isotope": "23Na", "quadrupole_coupling_size_MHz": 0.234, "highest_NQR_line_MHz": 0.118}, "Ti": {"Vzz_1e21_V_per_m2": 5.35, "asymmetry": 0.21, "isotope": "49Ti", "quadrupole_coupling_size_MHz": 32.0, "highest_NQR_line_MHz": 6.82}, "Sb": {"Vzz_1e21_V_per_m2": -5.5, "asymmetry": 0.53, "isotope": "121Sb", "quadrupole_coupling_size_MHz": 72.2, "highest_NQR_line_MHz": 20.7}, "O": {"Vzz_1e21_V_per_m2": -1.99, "asymmetry": 0.48, "isotope": "17O", "quadrupole_coupling_size_MHz": 1.23, "highest_NQR_line_MHz": 0.355}}}, "ground_state": {"method": "r²SCAN", "program": "dft", "energy_above_hull_meV_per_atom": 0, "magnetic_order": "antiferromagnetic"}, "notes_on_the_results": {"notes": ["By Löwdin's projections, Sb's p orbital along the axis of Vzz holds 1.45 electrons, and the two across it 1.39 each on average. These counts move charge from anions to cations, so they compare only between sites with like neighbours, and to about 0.03 electron. In our tests an imbalance of under 0.2 electron followed the gradient poorly.", "At Na, Ti and O, a coarser mesh of k-points may change the gradient by up to a quarter, or by 0.04 × 10²¹ V/m² where it is small.", "The gradients are those of the magnetic state, whose order, uneven filling of the orbitals or slight distortion can give a site a gradient or an asymmetry that the structure's symmetry forbids. Where it makes a site's atoms differ, the largest is given. Vzz runs from +4.16 to +5.35 at Ti. An NQR line leaves out the hyperfine field of that order, which would split it.", "The remaining notes are on the crystal's structure and ground state.", "In its magnetic order, a distortion strains the crystal by up to 0.9% and shifts atoms by up to 0.06 Å, which is averaged out in the structure that is given. Before that averaging, half of Ti has 2 O at 2.05 and 2.08 Å and half has 2 O at 2.10 Å.", "The ground state's bands, in r²SCAN, touch or overlap only slightly, and that functional can close a real gap.", "The search for the ground state also went on from the structure and moments of another calculation of this crystal, which had ended lower than its usual starts, and whose times aren't counted here. That calculation began from its own structure, in space group I4/mmm, which may have been a measured one."]}, "run_times": {"this_property": ["r²SCAN single point with electric field gradients (14 atoms, 756 k-points, spin-polarised): 99 s on 16 vCPUs (Intel Xeon).", "r²SCAN single point with electric field gradients (14 atoms, 288 k-points, spin-polarised): 4.0 min on 4 vCPUs (Intel Xeon).", "r²SCAN single point (14 atoms, 288 k-points, spin-polarised): 3.7 min on 4 vCPUs (Intel Xeon).", "Together these used 57 vCPU-minutes."]}}